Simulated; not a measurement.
{"formula": "Sr2CaWO6", "space_group": "Fm-3m", "property": "large polarons", "method": {"name": "r²SCAN, by Fröhlich's model and Feynman's solution of it, from the band masses, the Born charges and the vibrations at Γ", "program": "dft", "known_error": "In our tests on six simple semiconductors and halides, the electrons' coupling lay within 20% of the value that follows from measurements in five (listed by Devreese, arXiv:cond-mat/0004497) and was half of it in CuCl (whose measured phonon we took from memory), and holes, edges of d or f bands and compounds of Pb, Bi or Po weren't tested."}, "notes": ["Spin–orbit coupling is left out. Where an edge is made of the levels of W, other than s levels, it can change that carrier's mass severalfold, and the other values change with the mass.", "Masses are in electron masses, at the polar phonons' energy from each band edge, and α is the Fröhlich coupling. The model leaves out short-range forces, which can trap a carrier whatever its α.", "The remaining notes are on the crystal's structure and ground state.", "In a wide-gap oxide of Ti, V, Nb, Ta, Mo or W, the gap in r²SCAN is typically 0 to 15% below the measured edge of absorption, by our tests."], "caution": "Some of these results are doubtful; see the notes after them.", "structure": {"cell": {"a": 8.262}, "sites": [["Sr", "8c", 0.25, 0.25, 0.25], ["Ca", "4a", 0, 0, 0], ["W", "4b", 0.5, 0.5, 0.5], ["O", "24e", 0.2687, 0, 0]], "relaxed_in": "r²SCAN", "starting_structure": "a calculated one from the Materials Project"}, "values": {"electron_frohlich_coupling": null, "electron_polaron_binding_meV": null, "electron_polaron_mass_m_e": null, "hole_frohlich_coupling": null, "hole_polaron_binding_meV": null, "hole_polaron_mass_m_e": null, "mean_longitudinal_polar_phonon_meV": null}, "ground_state": {"method": "r²SCAN", "program": "dft", "energy_above_hull_meV_per_atom": 68, "magnetic_order": "none"}, "notes_on_the_results": {"notes": ["A vibration at Γ is imaginary, at 184i cm⁻¹, so the crystal would distort. That vibration's kinetic energy is 100% O.", "ε∞ is 4.01. What follows is for the undistorted crystal, and leaves out any vibration that stays imaginary with the long wave's own field. By the others, 1/ε∞ − 1/ε₀, as a mean over directions, is 0.257, which is over 1/ε∞, as it can be only in an unstable crystal. The longitudinal polar modes that screen most lie between 15 and 98 meV. One mean stands for them only roughly. Of all this, only ε∞ counts as a value.", "Electrons, at X: the conductivity mass is 0.89, and α uses ⟨√m⟩² = 1.1. Summed over the polar modes, α is 4.76, and with a mean phonon of 48 meV the length √(ħ/2mω) is 8.6 Å. The polaron is bound by 245 meV, and its mass is 5.8. With the band's anisotropy, the coupling is taken to add to the polaron's mass as α = 5.92 would in a round band. By direction and band, the masses run from about 0.61 to 5.3 or more, so one mass stands for them only roughly. The polaron's mass is unsure, since at so strong a coupling it rises steeply with any error in α, and the carrier may trap itself. None of these numbers for the electrons counts as a value, since the crystal would distort.", "Holes, at Γ: the conductivity mass is 2.3, and α uses ⟨√m⟩² = 2.2, over 3 bands. Summed over the polar modes, α is 6.79, and with a mean phonon of 48 meV the length √(ħ/2mω) is 6.0 Å. The polaron is bound by 375 meV, and its mass is 34. The bands' mixing, which is left out, would make the polaron heavier. By direction and band, the masses run from about 1.1 to 13 or more, so one mass stands for them only roughly. The polaron's binding and mass are unsure, since so strongly coupled a carrier may well trap itself and hop, which a large polaron's model doesn't describe. None of these numbers for the holes counts as a value, since the crystal would distort.", "The remaining notes are on the crystal's structure and ground state.", "The crystal lies 68 meV per atom above another structure of this formula, a measured one (COD 2104688) in space group P2_1/c."]}, "run_times": {"this_property": ["r²SCAN DFPT Γ-point phonons, permittivity and Born charges with their ground state (10 atoms, 4×4×4 k-mesh, further k-points of its own for the field's response): 51 s on 4 vCPUs (Intel Xeon).", "r²SCAN single point with band energies, 2 runs (10 atoms, 4×4×4 k-mesh): 12 s (bands at 49 k-points) and 13 s (bands at 56 k-points) on 4 vCPUs (Intel Xeon).", "Together these used 5.1 vCPU-minutes."]}}